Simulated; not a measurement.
{"formula": "C8H7BrO", "space_group": "Cc", "property": "band gap", "method": {"name": "HSE06, without phonons or spin–orbit coupling, but for the values that name the coupling", "program": "dft", "known_error": "In our tests on crystals of molecules or rare-gas atoms, HSE06's gap was 2 to 4.6 eV narrower than our G₀W₀'s and 3.8 narrower than one measured band gap, though 0.3 above one edge of absorption."}, "values": {"band_gap_eV": 4.29, "gap_type": "direct", "valence_top_at": "Γ", "conduction_bottom_at": "Γ", "least_direct_gap_eV": 4.29, "band_gap_with_spin_orbit_eV": 4.29}, "structure": {"cell": {"a": 18.412, "b": 6.743, "c": 5.795, "beta": 95.91}, "sites": [["C", "4a", 0, 0.1784, 0], ["C", "4a", 0.0335, 0.3209, 0.5731], ["C", "4a", 0.0723, 0.1932, 0.9543], ["C", "4a", 0.0898, 0.2627, 0.7397], ["C", "4a", 0.1667, 0.2711, 0.6826], ["C", "4a", 0.226, 0.2254, 0.8719], ["C", "4a", 0.4452, 0.2629, 0.3315], ["C", "4a", 0.4611, 0.1904, 0.1175], ["H", "4a", 0.0476, 0.3758, 0.4079], ["H", "4a", 0.1147, 0.1517, 0.0891], ["H", "4a", 0.2263, 0.0659, 0.909], ["H", "4a", 0.2175, 0.3027, 1.0321], ["H", "4a", 0.2787, 0.2663, 0.8172], ["H", "4a", 0.4175, 0.1447, -0.0116], ["H", "4a", 0.4864, 0.3776, 0.6651], ["O", "4a", 0.1804, 0.3091, 0.4847], ["Br", "4a", 0.3468, 0.2813, 0.398]], "relaxed_in": "r²SCAN+rVV10", "starting_structure": "a measured one from the Crystallography Open Database"}, "ground_state": {"method": "r²SCAN+rVV10", "program": "dft", "energy_above_hull_meV_per_atom": 197, "band_gap_eV": 3.37, "magnetic_order": "none"}, "notes_on_the_results": {"notes": ["Spin–orbit coupling doesn't change the gap in r²SCAN on this structure, and so is taken not to change HSE06's.", "The remaining notes are on the crystal's structure and ground state.", "Its volume ends 6% smaller than in the measured structure from which it began. The calculation leaves out thermal and zero-point expansion."]}, "run_times": {"this_property": ["HSE06 single point with band energies (34 atoms, 15 k-points, bands at 7 k-points): 32 s on 16 vCPUs (AMD EPYC).", "r²SCAN single point (34 atoms, 24 k-points): 10 s on 4 vCPUs (AMD EPYC).", "r²SCAN single point (34 atoms, 120 k-points): 10 s on 16 vCPUs (AMD EPYC).", "r²SCAN single point with band energies, 3 runs (34 atoms, 24 k-points): from 7 s (bands at 15 k-points) to 11 s (bands at 63 k-points) on 16 vCPUs (AMD EPYC), summing to 28 s.", "r²SCAN+SOC single point with band energies (34 atoms, 24 k-points, with a search for the band edges over many further k-points): 62 s on 16 vCPUs (AMD EPYC).", "Together these used 36 vCPU-minutes.", "Of these, the runs added for a study of the band edges with spin–orbit coupling (methods run: r²SCAN, r²SCAN+SOC) used 27 vCPU-minutes.", "A calculation may also rest on runs that weren't added for it."]}}